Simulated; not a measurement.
{"formula": "Au2Zn3Sn2", "space_group": "P6_3/mmc", "property": "Mössbauer parameters", "of": {"nucleus": "197Au"}, "method": {"name": "r²SCAN", "program": "dft", "known_error": "Those of linear gold(I) were 11 to 38% too small, and those of square-planar gold(III) up to 1.9 mm/s off, most of all where the measured one is near zero."}, "notes": ["Spin–orbit coupling is left out, which can move the gradients at and beside Au and Sn. In our tests it moved some heavy elements' by next to nothing, and Bi's in Bi₂Se₃ by over half.", "The line was fitted to shifts from −1.47 to +2.45 mm/s, so one outside that range may be further off.", "The remaining notes are on the crystal's structure and ground state.", "r²SCAN puts grey tin, the reference for Sn, about 0.1 eV per atom too far below white tin, the metal (against the real difference in Mehl et al., arXiv:2010.07168). So a metal's formation energy can be about 0.1 eV too high for each Sn atom, as our fit to measured intermetallics also finds, with a wide scatter. That changes its energy above the hull only where elemental Sn is a competing phase."], "caution": "Some of these results are doubtful; see the notes after them.", "structure": {"cell": {"a": 4.491, "c": 15.841}, "sites": [["Au", "2a", 0, 0, 0], ["Au", "2c", "1/3", "2/3", 0.25], ["Zn", "2d", "1/3", "2/3", 0.75], ["Zn", "4e", 0, 0, 0.1695], ["Sn", "4f", "1/3", "2/3", 0.0725]], "relaxed_in": "r²SCAN", "starting_structure": "a calculated one, made by putting other elements into a structure from the Materials Project or the Crystallography Open Database and relaxing it with the learned potential PET-OMat"}, "values": {"sites": {"Au1": {"isomer_shift_mm_per_s": null, "quadrupole_splitting_mm_per_s": -0.26, "Vzz_1e21_V_per_m2": -2.48, "asymmetry": 0, "Vzz_axis": "along c (towards a neighbouring Zn)"}, "Au2": {"isomer_shift_mm_per_s": null, "quadrupole_splitting_mm_per_s": 0.5, "Vzz_1e21_V_per_m2": 4.69, "asymmetry": 0, "Vzz_axis": "along c (towards a neighbouring Sn)"}}}, "ground_state": {"method": "r²SCAN", "program": "dft", "energy_above_hull_meV_per_atom": 60, "magnetic_order": "none"}, "notes_on_the_results": {"notes": ["The parameters are for atoms at rest. Velocities are for the γ ray of 77.3 keV. The splitting has the sign of eQVzz, for the ground level's tabulated quadrupole moment Q of +547 mb (Stone, IAEA, INDC(NDS)-0833, 2021). A site's number counts its element's sites in the structure's order.", "At Au1 the isomer shift comes out as +2.85 mm/s.", "At Au1, a coarser mesh of k-points changes the quadrupole splitting by 0.05 mm/s.", "At Au2 the isomer shift comes out as +2.98 mm/s.", "At Au2, a coarser mesh of k-points changes the quadrupole splitting by 0.07 mm/s.", "By Löwdin's projections in the DFT code, Au1's d orbitals hold 9.60 electrons, and dxy + dx²−y² − (dxz + dyz)/2 − dz² is −0.01, with z along the axis of Vzz; Au2's d orbitals hold 9.70 electrons, and dxy + dx²−y² − (dxz + dyz)/2 − dz² is +0.05, with z along the axis of Vzz. These counts move charge from anions to cations, so they compare only between sites with like neighbours, and to about 0.03 electron. A positive imbalance makes Vzz more positive, but uneven p orbitals, which aren't counted, often outweigh it.", "The isomer shift is against a source in Pt, from the density at the nucleus by a straight line that is fitted to the measured shifts of 12 sites. It misses those by nearly a fifth of their range, so the shift isn't given as a value."]}, "run_times": {"this_property": ["r²SCAN single point with electric field gradients (14 atoms, 784 k-points): 51 s on 4 vCPUs (Intel Xeon).", "r²SCAN single point with electric field gradients on a coarser k-mesh as a check (14 atoms, 484 k-points): 18 s on 4 vCPUs (Intel Xeon).", "r²SCAN single point (14 atoms, 484 k-points): 69 s on 4 vCPUs (Intel Xeon).", "Together these used 9.2 vCPU-minutes."]}}